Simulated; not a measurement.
{"formula": "LiLuNiSn", "space_group": "F-43m", "property": "refractive index and optical absorption", "method": {"name": "r²SCAN by independent particles, moved to HSE06's gap, without excitons, local fields, phonons or spin–orbit coupling", "program": "dft", "known_error": "In our tests on 54 crystals with direct gaps over 1.2 eV, it missed the refractive index measured below the gap by 3% on average, while Abbe numbers were about a quarter too high, and absorption near the edge was often only half the measured."}, "notes": ["The onsets share the error of HSE06's gap. In our tests on eight compounds of Cr, Fe, Co or Ni without moments, HSE06's gap was always wider than the measured one, by 0.5 to 2.3 eV, about as much as it lay above plain r²SCAN's.", "Coordinates of k are in the reciprocal axes of the conventional cell.", "The remaining notes are on the crystal's structure and ground state.", "In an intermetallic compound, boride, carbide or silicide of a transition metal, the gap in r²SCAN can be too wide as well as too narrow."], "caution": "Some of these results are doubtful; see the notes after them.", "values": {"refractive_index_at_long_wavelengths": 4.54, "electronic_permittivity": 20.6, "refractive_index_at_589_nm": 4.72, "abbe_number": null, "onset_of_direct_absorption_at_1_per_μm_eV": 1.09, "onset_above_band_gap_eV": 0.54, "onset_of_direct_absorption_at_10_per_μm_eV": 1.14, "direct_absorption_at_589_nm_per_μm": 57, "efficiency_of_an_ideal_solar_cell_0.5_μm_thick_by_direct_absorption_percent": 11.4}, "structure": {"cell": {"a": 6.42}, "sites": [["Li", "4a", 0, 0, 0], ["Lu", "4c", 0.25, 0.25, 0.25], ["Ni", "4b", 0.5, 0.5, 0.5], ["Sn", "4d", 0.75, 0.75, 0.75]], "relaxed_in": "r²SCAN", "starting_structure": "a calculated one from the Open Quantum Materials Database"}, "ground_state": {"method": "r²SCAN", "program": "dft", "energy_above_hull_meV_per_atom": 0, "magnetic_order": "none"}, "notes_on_the_results": {"notes": ["Every transition is moved up by 0.09 eV, which makes the least direct gap 1.09 eV, as in HSE06. The band gap in HSE06 is 0.55 eV, and without phonons nothing is absorbed between the two.", "The transition across r²SCAN's least direct gap, at a point near k = (0.25, 0.25, 0), is allowed: its Kane energy 2|p|²/m is 2.45 eV, as a mean over polarisations.", "Up to 8 eV, the mean ε₂, smoothed by 0.1 eV, has peaks of 24 at 2.1 eV, 16 at 3.9 eV and 14 at 5.4 eV.", "Light of 589 nm lies above the direct gap, so the index there is the real part of a complex one, which we haven't tested and which can change fast with the wavelength. The index doesn't rise from 656 nm to 486, where it is 5.13 and 3.89, so it has no Abbe number.", "Sunlight (AM1.5G) offers 64.8 mA/cm² above the band gap of 0.55 eV, of which a film 500 nm thick on a mirror, with no reflection at its front, absorbs 44.4 by direct transitions. With only the radiative loss of a perfect absorber with that gap, a film's efficiency would be 11.4%. With so indirect a gap a real film also absorbs with a phonon's help, as silicon does, and could be far more efficient."]}, "run_times": {"this_property": ["HSE06 single point with band energies (4 atoms, 6×6×6 k-mesh, bands at 1 k-point): 6 s on 16 vCPUs (AMD EPYC).", "r²SCAN single point with independent-particle optics (4 atoms, 8×8×8 k-mesh, 55 bands, k·p interpolation between the k-points): 16 s on 4 vCPUs (Intel Xeon).", "r²SCAN single point with independent-particle optics (4 atoms, 8×8×8 k-mesh, 1 k-point for the optics, 17 empty bands): 9 s on 4 vCPUs (Intel Xeon).", "Together these used 3.3 vCPU-minutes."]}}